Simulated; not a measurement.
{"step": "Al(hfac)(CH3)* → Al(hfac)* + CH3*", "abbreviations": {"hfac": "hexafluoroacetylacetonate, C5HO2F6"}, "face": "Rh(111)", "about": "Part of a network of reactions for the thermal atomic layer deposition of Rh on itself. The slab was cut from the crystal at rev-vdW-DF2's lattice (a = 3.811 Å), and is 6.6 Å thick, with its lowest 50% of atoms held. In rev-vdW-DF2's tests of this slab with Cl, CO and an adatom, a finer k-mesh than the energies' moved an energy of adsorption by up to 0.01 eV (0.6%), a wider cell (where the site was the same) by 0.04 eV (2.1%), and more held layers by 0.06 eV (3.0%), where the percentages are of those energies' mean size. The clean slab has no moment in rev-vdW-DF2, but r²SCAN+rVV10 has a magnetic state that is 3 meV an atom lower, which isn't used.", "method": "Plane-wave PAW DFT in our DFT code. rev-vdW-DF2 made the structures and vibrations, from starts that learned potentials proposed, and r²SCAN+rVV10, optB88-vdW and RPBE are single points on those structures. optB88-vdW is close kin to rev-vdW-DF2, so their agreement shows little, and RPBE has no dispersion, so it binds large fragments too weakly. A star marks what is adsorbed. Each fragment is alone in its cell on a clean face, where a film that grows is crowded and rough. Energies are electronic, with no zero-point energy unless they say so. The slab is Rh100, with its lowest 50 atoms held, in a cell of 1.57 nm² by 25 Å, with a dipole correction. Its k-mesh is 2×2 shifted for structures and 3×3 for energies, which are extrapolated from a Gaussian smearing of 0.2 eV. Each energy had a search for lower electronic states. rev-vdW-DF2's also tested for a magnet, and the other methods have spin only where it found one. Wavenumbers are with the slab held still, so by the reduced mass the stretch of a bond to one of its atoms is too low, by up to about half where that atom is much the lighter. Reactants and products are each at their lowest found, and apart, from runs that aren't among those timed here. Atoms count as bonded within 1.22 times the sum of their covalent radii plus 0.1 Å, and hollows of different stacking aren't told apart.", "search": "The learned potential PET-MAD began 18 scans and 40 guesses with the bonds half made, and refined the lowest, which it also tried at 24 other places. Another learned potential climbed from 32 copies of the lowest tops. DFT tried 1 of the lowest paths, and a lower one may exist. Moves between sites and conformers are taken to be faster than the step. One calculator jumped between all these structures, which is the likely cause of any warning on its trajectory's energy.", "known_errors": ["Against 15 barriers of small molecules on Ru, Rh, Ir and NiAl, derived from measurements (three are those of functionals that match molecular beams, one of them RPBE), the mean absolute error was 0.41 eV (46% of the mean size) in rev-vdW-DF2, 0.50 (55%) in r²SCAN+rVV10, 0.35 (39%) in optB88-vdW and 0.16 (18%) in RPBE. On average rev-vdW-DF2 put the 7 from the gas 0.56 eV (77%) too low, the 5 splittings on the surface 0.29 eV (31%) too low and the 3 recombinations 0.28 eV (22%) too high. In rev-vdW-DF2, 29 differences between them of over 0.2 eV (0.87 on average) were 58% off, and 86% had the right sign. So rev-vdW-DF2 missed our pass mark (0.2 eV and 25%, with differences under 50% off and 85% right in sign). RPBE met it. Trends between faces are barely tested. No measured case had a halogen, a precursor or a large ligand, or was on Mo or a silicide.", "In all 26 whole reactions that were checked against tabulated enthalpies (of metal halides, carbonyls and RuO₄), all four methods put the way from the gaseous precursor to the film too far uphill, by a mean 1.6 to 1.9 eV a molecule (47% to 57% of the mean size). Their spread doesn't show this error, and how it's shared among the steps is unknown.", "A random 162 steps were searched again on PET-MAD alone, about three times as hard and from another seed. In rev-vdW-DF2 its top was over 0.1 eV lower (about 14% of a typical barrier) in 24, and that much higher in 11. Only 10 of the lower ones were converged saddles that lead to the products, and those were at most 0.5 eV lower.", "As a test of the program alone, VASP made r²SCAN+rVV10 single points on the same structures for 1099 steps of smaller fragments without spin. Its barriers differed from our DFT code's by a mean 0.004 eV (0.6% of their mean size), and by at most 0.03."], "outcome": "The top is a saddle that was converged on DFT's forces, with a negative curvature along its mode. DFT relaxations from its two sides gave the structures before and after it. Those could stop at 0.05 eV/Å, so either may be a shelf and no true minimum.", "top_above_the_reactants_eV": {"rev-vdW-DF2": 0.69, "r²SCAN+rVV10": 0.7, "optB88-vdW": 0.72, "RPBE": 0.77, "range": "0.08 eV, 11% of their mean size (0.03 eV without RPBE)"}, "reaction_energy_eV": {"rev-vdW-DF2": 0.48, "r²SCAN+rVV10": 0.46, "optB88-vdW": 0.61, "RPBE": 0.77, "range": "0.31 eV, 53% of their mean size (0.15 eV without RPBE)", "signs": "agree"}, "rates": {"about": "By transition-state theory, at kT/h over the highest in free energy of the top and the two sides, with no tunnelling, diffusion or count of equivalent paths. Where two fragments meet, a constant is per site, and is to be multiplied by both coverages. The adsorbate's atoms vibrate harmonically on a rigid slab, with imaginary modes and those under 50 cm⁻¹ raised to that, which understates the entropy of what is loosely bound.", "°C": [200, 300, 400], "forward": {"rev-vdW-DF2_zero_point_change_to_the_top_eV": -0.04, "rev-vdW-DF2_prefactor_over_the_top_at_300_°C_per_s": "1.1e+12", "log10_rate_constant_per_s": {"rev-vdW-DF2": [5.1, 6.3, 7.2], "r²SCAN+rVV10": [4.9, 6.2, 7.0], "optB88-vdW": [4.8, 6.0, 6.9], "RPBE": [4.2, 5.6, 6.5], "range": [0.9, 0.7, 0.7], "range_without_RPBE": [0.3, 0.3, 0.3]}}, "backward": {"rev-vdW-DF2_zero_point_change_to_the_top_eV": 0.04, "rev-vdW-DF2_prefactor_over_the_top_at_300_°C_per_s": "5.8e+12", "log10_rate_constant_per_s": {"rev-vdW-DF2": [10.2, 10.6, 10.9], "r²SCAN+rVV10": [9.8, 10.3, 10.7], "optB88-vdW": [11.2, 11.5, 11.7], "RPBE": [12.3, 12.4, 12.4], "range": [2.5, 2.1, 1.7], "range_without_RPBE": [1.4, 1.2, 1.0]}}}, "in_rev-vdW-DF2": {"apart": {"Al(hfac)(CH3)*": "Al to 3 Rh; O to 1 Rh (×2); C to 1 Rh (×3)", "Al(hfac)*": "Al to 3 Rh; C to 1 Rh (×3); O to 1 Rh", "CH3*": "C to 3 Rh"}, "along_the_path": {"before": {"eV_against_the_top_on_the_structures_mesh": -0.7, "parting_Al1–C2_Å": 1.95, "bonded": "Al to 3 Rh; O to 1 Rh (×2); C to 1 Rh (×3)"}, "top": {"eV_against_the_top_on_the_structures_mesh": 0.0, "parting_Al1–C2_Å": 2.87, "bonded": "Al to 3 Rh; C to 1 Rh (×4); O to 1 Rh"}, "after": {"eV_against_the_top_on_the_structures_mesh": -0.04, "parting_Al1–C2_Å": 3.26, "bonded": "Al to 3 Rh; C to 2 Rh; H to 1 Rh; O to 1 Rh; C to 1 Rh (×3)"}}, "at_the_top": {"bonds_to_the_slab_Å": {"Al1–Rh(s)": [2.44, 2.47, 2.52], "C2–Rh(s)": [2.11], "O6–Rh(s)": [2.19], "C7–Rh(s)": [2.14], "C8–Rh(s)": [2.17], "C10–Rh(s)": [2.27]}, "own_bonds_Å": {"Al1–O6": 1.86, "O6–C7": 1.41, "C7–C8": 1.48, "C8–C10": 1.44, "Al1–O11": 1.78, "C10–O11": 1.35, "C10–C12": 1.53, "C12–F13": 1.35, "C12–F14": 1.36, "C12–F15": 1.35, "C7–C16": 1.53, "C16–F17": 1.36, "C16–F18": 1.35, "C16–F19": 1.35}, "bader_charge_e": 0.25, "bader_charges_e": {"Al1": 2.16, "C2": -0.22, "O6": -1.18, "C7": 0.44, "C8": -0.08, "C10": 0.58, "O11": -1.27, "C12": 1.75, "F13": -0.61, "F14": -0.64, "F15": -0.64, "C16": 1.74, "F17": -0.61, "F18": -0.64, "F19": -0.64}, "work_function_eV": {"clean": 5.42, "with_it": 5.38}, "d_band_centre_of_the_bonded_atoms_when_clean_eV": -1.77, "largest_move_of_a_slab_atom_Å": 0.34, "wavenumbers_cm-1": "127i 45 58 61 66 67 74 99 105 124 154 184 207 209 238 270 278 288 314 367 372 395 426 446 474 506 517 543 586 591 608 660 677 696 707 731 772 799 877 950 1007 1053 1074 1082 1096 1137 1175 1202 1224 1261 1322 1377 1377 2595 2908 2995 3030", "structure_Å": "Al1 0.00 0.00 1.92; C2 0.54 2.80 2.21; H3 1.28 2.24 2.79; H4 -0.37 2.99 2.81; H5 1.02 3.81 2.07; O6 1.74 -0.64 2.09; C7 2.07 -2.01 2.12; C8 0.92 -2.93 2.22; H9 1.17 -3.96 2.48; C10 -0.41 -2.50 2.54; O11 -0.75 -1.25 2.94; C12 -1.35 -3.50 3.22; F13 -1.18 -3.44 4.56; F14 -1.10 -4.79 2.85; F15 -2.65 -3.24 2.96; C16 3.15 -2.22 3.18; F17 2.66 -1.90 4.41; F18 4.24 -1.44 2.98; F19 3.56 -3.51 3.24; Rh(s) -1.43 -0.39 -0.03; Rh(s) 1.43 -0.36 -0.06; Rh(s) 0.01 1.97 0.34; Rh(s) 2.67 -2.65 0.17; Rh(s) -0.08 -2.75 0.31"}}, "notes": ["Whatever has over nine atoms other than H is in a wider cell than the rest. Each energy is taken against its own cell's clean slab."], "run_times": ["a search for a fragment's poses with the learned potential PET-MAD (119 atoms): 1,040 s on 16 vCPUs (AMD EPYC).", "a search for a step's saddles with the learned potential PET-MAD (119 atoms): 2,439 s on 16 vCPUs (Intel Xeon).", "rev-vdW-DF2 search for a saddle and its ends in our DFT code, with the learned potential PET-MAD choosing the steps (119 atoms): 1,188 s on 16 vCPUs (AMD EPYC).", "rev-vdW-DF2 relaxation of a slab in our DFT code (100 atoms): 59 s on 16 vCPUs (AMD EPYC).", "rev-vdW-DF2 single point on a slab in our DFT code, with a search for lower electronic states, 3 runs (100 to 119 atoms): 37 to 1,215 s each on 16 vCPUs (AMD EPYC).", "r²SCAN+rVV10 single point on a slab in our DFT code, with a search for lower electronic states, 2 runs (100 to 119 atoms): 352 to 433 s each on 16 vCPUs (AMD EPYC).", "optB88-vdW single point on a slab in our DFT code, with a search for lower electronic states, 2 runs (100 to 119 atoms): 75 to 444 s each on 16 vCPUs (AMD EPYC, Intel Xeon).", "RPBE single point on a slab in our DFT code, with a search for lower electronic states, 2 runs (100 to 119 atoms): 57 to 180 s each on 16 vCPUs (AMD EPYC, Intel Xeon).", "searches for saddles and their ends with a learned potential, and not DFT (119 atoms): 14 s on one shared H100.", "rev-vdW-DF2 force constants of an adsorbate by finite differences in our DFT code, 4 runs (119 atoms): 816 to 3,695 s each on 16 vCPUs (AMD EPYC, Intel Xeon)."]}